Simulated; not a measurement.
{"formula": "BaAg2AuBr8", "space_group": "P-1", "property": "electric field gradients and quadrupole couplings", "method": {"name": "r²SCAN+rVV10", "program": "dft", "known_error": "These runs use's own PAW data, which differ from the ground state's."}, "notes": ["The gradients are for atoms at rest. Vzz is the tensor's principal value of largest size. A coupling is the size of eQVzz/h, for the isotope's tabulated quadrupole moment Q (Stone, IAEA, INDC(NDS)-0833, 2021). A site's number counts its element's sites in the structure's order.", "Spin–orbit coupling is left out, which can move the gradients at and beside Au. In our tests it moved some heavy elements' by next to nothing, and Bi's in Bi₂Se₃ by over half."], "caution": "Some of these results are doubtful; see the notes after them.", "values": {"sites": {"Ag": {"Vzz_1e21_V_per_m2": -4.25, "asymmetry": 0.81}, "Ba": {"Vzz_1e21_V_per_m2": 8.32, "asymmetry": 0.74, "isotope": "137Ba", "quadrupole_coupling_size_MHz": 47.5, "highest_NQR_line_MHz": 25.8}, "Au": {"Vzz_1e21_V_per_m2": 6.7, "asymmetry": 0.68, "Vzz_axis": "at 89° to its shortest bond (to Br)", "isotope": "197Au", "quadrupole_coupling_size_MHz": 88.6, "highest_NQR_line_MHz": 47.6}, "Br1": {"Vzz_1e21_V_per_m2": -28.9, "asymmetry": 0.89, "isotope": "79Br", "quadrupole_coupling_size_MHz": 216, "highest_NQR_line_MHz": 121}, "Br2": {"Vzz_1e21_V_per_m2": 55.1, "asymmetry": 0.42, "isotope": "79Br", "quadrupole_coupling_size_MHz": 411, "highest_NQR_line_MHz": 212}, "Br3": {"Vzz_1e21_V_per_m2": 59.0, "asymmetry": 0.09, "isotope": "79Br", "quadrupole_coupling_size_MHz": 440, "highest_NQR_line_MHz": 220}, "Br4": {"Vzz_1e21_V_per_m2": 21.1, "asymmetry": 0.22, "isotope": "79Br", "quadrupole_coupling_size_MHz": 158, "highest_NQR_line_MHz": 79.6}}}, "structure": {"cell": {"a": 5.428, "b": 8.874, "c": 8.725, "alpha": 109.37, "beta": 110.06, "gamma": 88.21}, "sites": [["Ag", "2i", 0.2988, 0.6557, 0.5589], ["Ba", "1a", 0, 0, 0], ["Au", "1c", 0, 0.5, 0], ["Br", "2i", 0.1921, 0.3392, 0.4293], ["Br", "2i", 0.2141, 0.745, 0.2422], ["Br", "2i", 0.3857, 0.3513, 0.078], ["Br", "2i", 0.3588, 0.958, 0.7459]], "relaxed_in": "r²SCAN+rVV10", "starting_structure": "a calculated one from the Alexandria database"}, "ground_state": {"method": "r²SCAN+rVV10", "program": "dft", "energy_above_hull_meV_per_atom": 58, "magnetic_order": "none"}, "notes_on_the_results": {"notes": ["By Löwdin's projections in the DFT code, Au's d orbitals hold 9.38 electrons, and dxy + dx²−y² − (dxz + dyz)/2 − dz² is −0.49, with z along the axis of Vzz. These counts move charge from anions to cations, so they compare only between sites with like neighbours, and to about 0.03 electron. A positive imbalance makes Vzz more positive, but uneven p orbitals, which aren't counted, often outweigh it.", "The gradient at Au is less sure than the known error says. Those of linear gold(I) were 11 to 38% too small, and those of square-planar gold(III) up to 1.9 mm/s off, most of all where the measured one is near zero.", "At Ag, Ba, Br1, Br2, Br3 and Br4, a coarser mesh of k-points may change the gradient by up to a quarter, or by 0.04 × 10²¹ V/m² where it is small.", "Where the asymmetry is near 1, Vzz's sign and axis say little.", "The remaining notes are on the crystal's structure and ground state.", "The crystal's relaxation moved far from the starting structure.", "The ground state's Fermi level lies about 0.3 eV below a gap of about 0.3 eV, with 1 hole between them for every 12 atoms.", "In our runs, under 1% of the halogen-rich crystals that began from a measured structure were metals without moments. So the real crystal may distort, split its valences or take moments, and have a gap, though HSE06 seldom opened one in such a metal's own structure."]}, "run_times": {"this_property": ["r²SCAN+rVV10 single point with electric field gradients (12 atoms, 630 k-points): 51 s on 16 vCPUs (Intel Xeon).", "r²SCAN+rVV10 single point with electric field gradients on a coarser k-mesh as a check (12 atoms, 270 k-points): 2.6 min on 4 vCPUs (Intel Xeon).", "r²SCAN+rVV10 single point (12 atoms, 270 k-points): 20 s on 16 vCPUs (AMD EPYC).", "Together these used 29 vCPU-minutes."]}}